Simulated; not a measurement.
{"formula": "Sn2Te5", "space_group": "C2/m", "property": "lattice thermal conductivity", "of": {"temperature_K": 600}, "method": {"name": "the phonons' Boltzmann equation with three-phonon, four-phonon and isotope scattering, and wave-like tunnelling between branches, on forces from r²SCAN+rVV10", "program": "The DFT code, phono3py 4.13 and FourPhonon 1.3, with our own scripts for the force constants", "known_error": "In our tests near 300 K, some in PBEsol, crystals that were too anharmonic for this method or had imaginary modes came out at 0.3 to 4 times the measured value."}, "notes": ["An element's sites are numbered in the order in which the structure lists them.", "Wavevectors q are in the reciprocal axes of the conventional cell.", "The values leave out spin–orbit coupling."], "caution": "Some of these results are doubtful; see the notes after them.", "values": {"conductivity_W_per_m_K": null}, "structure": {"cell": {"a": 14.419, "b": 4.288, "c": 9.673, "beta": 124.97}, "sites": [["Sn", "4i", 0.3779, 0, 0.6386], ["Te", "2a", 0, 0, 0], ["Te", "4i", 0.1191, 0, 0.5709], ["Te", "4i", 0.3899, 0, 0.0872]], "relaxed_in": "r²SCAN+rVV10", "starting_structure": "a calculated one from the Alexandria database"}, "ground_state": {"method": "r²SCAN+rVV10", "program": "dft", "energy_above_hull_meV_per_atom": 74, "magnetic_order": "none"}, "notes_on_the_results": {"notes": ["The conductivity isn't settled, since at 600 K the calculated widths of its phonons are on average 9.9% of their frequencies, and we trust this perturbation theory only up to 8%. Without four-phonon scattering, whose calculated rates are unsure once they are so high, the mean width would be 6.3%. The fitted force constants give no imaginary phonon.", "Much of the heat would pass by tunnelling between modes, which this method overestimates in a crystal of weakly bound layers, chains or molecules. The solution itself came to 0.47 W/(m K), as a mean over directions. That and the figures below may be far off, and count as no values. In our tests, crystals that were too anharmonic mostly came out at 0.4 to 0.9 times their measured conductivities, but CuI at 4 times. The force constants were fitted to the forces in 206 randomly displaced supercells, with Born charges found by perturbation theory with r²SCAN.", "By direction, the solution came to 0.32 W/(m K) along a, 0.82 along b and 0.32 along c, and its principal values are 0.25, 0.34 and 0.82. The lowest lies 27° from the normal to b and c. The lowest isn't settled, since much of it is tunnelling between modes, which this method overestimates across weakly bound layers or chains.", "The heat capacity is 1.18 MJ/(m³ K). In displacements as large as classical thermal motion's, the cubic forces are 30% of the harmonic ones. The strongest bonds set that figure, which says little of a loosely held atom. Over all the modes, most of which carry little heat, the phonons' widths are on average 9.9% of their frequencies, and would be 6.3% without four-phonon scattering. Four-phonon collisions make 25% of the scattering of those that carry the heat.", "Half of the heat is carried by phonons below 29 cm⁻¹, and nine tenths below 79, in a spectrum that reaches 177. Half is carried by free paths of over 4.3 nm, in modes that hold 2.5% of the heat capacity. Half is carried by phonons that are faster than 1.3 km/s, and half by those that live longer than 3.7 ps. These medians follow whichever modes still carry the heat, so more scattering can raise them.", "By frequency, in steps of 20 cm⁻¹ from zero, the shares of the heat are 36, 31, 17, 6, 4 and 2%, with 3% above 120. By branch, counted from the lowest at each wavevector, the first 6 carry 15, 24, 18, 10, 10 and 4%, and the other 15 together 19%.", "These are the 8 modes with the largest shares of the heat on this mesh of 1,710 wavevectors, each with its number of equivalent wavevectors, its frequency, speed and lifetime, and their joint share: branch 2 at q = (0, 0, 1/9), ×2, 7 cm⁻¹, 1.5 km/s, 84 ps, 2.1%; branch 3 at q = (1/5, 1/19, −1/9), ×4, 17 cm⁻¹, 2.7 km/s, 11 ps, 1.5%; branch 3 at q = (0, 1/19, 1/9), ×4, 16 cm⁻¹, 2.7 km/s, 11 ps, 1.4%; branch 3 at q = (0, 1/19, 0), ×2, 12 cm⁻¹, 2.9 km/s, 18 ps, 1.4%; branch 1 at q = (0, 1/19, 1/9), ×4, 7 cm⁻¹, 1.5 km/s, 36 ps, 1.4%; branch 2 at q = (0, 1/19, 0), ×2, 8 cm⁻¹, 1.8 km/s, 46 ps, 1.4%; branch 1 at q = (0, 0, 1/9), ×2, 6 cm⁻¹, 1.5 km/s, 50 ps, 1.2%; branch 3 at q = (0, 0, 1/9), ×2, 9 cm⁻¹, 2.0 km/s, 29 ps, 1.2%. The modes nearest Γ also stand for the longer waves that the mesh misses, so their shares, and those of the lowest frequencies, depend on the mesh. The four-phonon rates are sampled at random, so the lifetime and share of a mode that is scattered mostly that way can be far off.", "It would be 35% higher without four-phonon scattering, the same with one isotope of each element, and 4% lower by relaxation times, which treat every collision as resisting the flow. Tunnelling between modes gives 23% of it, or 0.11 W/(m K), which is left out of the shares of the heat above. Our own correction for the longest sound waves, which phono3py's mesh samples poorly, gives 7% of the conductivity. In grains of 100 nm, whose walls scatter every phonon, it is 0.43 W/(m K), or 91% as much. Of the heat in those grains, tunnelling aside, half is carried below 33 cm⁻¹ and nine tenths below 84, and the lowest three branches carry 53%. Tunnelling isn't calculated again for the mean values without four-phonon scattering, with one isotope of each element and in grains, but is held at 0.11 W/(m K).", "By the fitted force constants, the lowest optical mode at Γ is 24 cm⁻¹, moving the atoms mostly along a, with 86% of its kinetic energy on Te (35% on Te2 and 29% on Te3) and 14% on Sn; and the lowest mode of the waves that double the cell, at q = (0, 0, 1/2), is 14 cm⁻¹, moving the atoms mostly along a, with 68% of its kinetic energy on Te (61% on Te2) and 32% on Sn. Under 40 cm⁻¹ the fit can be off by tens of cm⁻¹, and can hide a weak instability.", "At 600 K its phonons are strongly damped. Heat then also shifts their frequencies, which is left out, and can change the value by a third or more.", "A separate calculation of its harmonic spectrum, by frozen waves, found no imaginary mode at its own wavevectors.", "The remaining notes are on the crystal's structure and ground state.", "In r²SCAN+rVV10, a gap as narrow as this crystal's is often half the real one, or less."]}, "run_times": {"this_property": ["Drawing of randomly displaced supercells: 1 s on 4 vCPUs (Intel Xeon).", "r²SCAN+rVV10 single point, 210 runs: from 13 s (21 atoms, 24 k-points) to 50 s (35 atoms, 24 k-points) on 16 vCPUs (AMD EPYC), summing to 84 min.", "r²SCAN DFPT permittivity and Born charges with their ground state (7 atoms, 180 k-points, 400-point k-mesh for the density and further k-points of its own for the field's response): 3.1 min on 16 vCPUs (AMD EPYC).", "phono3py and FourPhonon, phonon Boltzmann transport with three-phonon scattering and randomly sampled four-phonon processes, after a fit of force constants to given forces (7 atoms, 1,710 three-phonon q-points): 6.6 min on 16 vCPUs (Intel Xeon).", "Together these used 25 vCPU-hours."]}}